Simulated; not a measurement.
{"formula": "BaV8O21", "space_group": "P-1", "property": "point defect", "of": {"defect": "interstitial Ba"}, "method": {"name": "r²SCAN supercell at one k-point, searched from several starting structures in PBEsol, relaxed in VASP, given its energies by single points in our DFT code, corrected for its size, and set against HSE06's band edges", "program": "VASP 6.6.1 for the supercells' structures, with our DFT code for their energies, our DFT code for the band edges and the permittivity, and pydefect 0.10.1 for the correction", "known_error": "This sort of defect wasn't checked systematically, but donors' levels deeper than 0.1 eV were 0.4 eV from measured ones on average, and anion vacancies' 0.6 eV; formation energies were 0.5 eV off for Schottky and Frenkel pairs, nearly all in halides, and a like calculation of neutral oxygen vacancies was 0.8 eV off. All those tests but the oxygen vacancies' had VASP's energies for the supercells, and not our DFT code's. The cells weren't relaxed again in our DFT code, which would usually change the energies only slightly."}, "notes": ["Charges from +2 to 0 were calculated, in a supercell of 120 atoms whose images lie 9.2 Å apart. There, at one mean-value k-point, away from Γ, VASP relaxed seven defect structures with PBEsol, and then, with r²SCAN, the best at each charge that the defect held. A relaxation stops, often at its first step in the second functional, once it is predicted to gain under 4 meV more in the first or 8 meV in the second, and that gain is counted. One that runs out of steps may have up to 50 meV left. The size correction (after Kumagai and Oba) uses a static permittivity of 13 to 31 by axis.", "But for a few atoms, the crystal's cell is nearly 2 copies of a smaller one. The smaller cell's bands and phonon branches are folded into this one's zone, so a gap may be direct, or a state or mode lie at Γ, only by that folding.", "The remaining notes are on the crystal's structure and ground state.", "The gap in r²SCAN is typically 20 to 30% too narrow, by our tests."], "caution": "Some of these results are doubtful; see the notes after them.", "values": {"host_band_gap_eV": 2.41, "stable_charges": [2, 1, 0], "further_charges_may_be_stable": true, "transition_levels": [{"charges": "+2/+1", "above_valence_band_eV": 2.22, "below_conduction_band_eV": 0.19, "kind": "shallow donor"}, {"charges": "+1/0", "above_valence_band_eV": 2.37, "below_conduction_band_eV": 0.05, "kind": "shallow donor"}], "formation_energy_with_fermi_level_at_valence_band_top_eV": {"+2": -4.4, "+1": -2.18, "0": 0.19}, "formation_energy_with_fermi_level_in_mid_gap_eV": -1.99, "growth_for_these_energies": {"favours_the_defect": "most", "chemical_potentials_from_elements_at_0_K_eV": {"Ba": -7.06}, "in_equilibrium_with": ["the phases into which the crystal would decompose, in its place", "solid BaV₂O₆ from the Materials Project", "solid V₂O₅ from our own calculations", "solid BaV₃O₈ from the Materials Project"]}, "opposite_growth": {"chemical_potentials_from_elements_at_0_K_eV": {"Ba": -7.14}, "in_equilibrium_with": ["the phases into which the crystal would decompose, in its place", "O₂ gas at 1000 K and 1 bar", "solid BaV₂O₆ from the Materials Project", "solid V₂O₅ from our own calculations"], "adds_to_formation_energy_eV": 0.08}}, "structure": {"cell": {"a": 7.108, "b": 7.745, "c": 14.863, "alpha": 89.04, "beta": 89.86, "gamma": 76.87}, "sites": [["Ba", "2i", 0.2364, 0.053, 0.689], ["V", "2i", 0.0445, 0.8197, 0.9249], ["V", "2i", 0.083, 0.6637, 0.5214], ["V", "2i", 0.0712, 0.6195, 0.7293], ["V", "2i", 0.1568, 0.3772, 0.9275], ["V", "2i", 0.3426, 0.625, 0.0725], ["V", "2i", 0.4306, 0.3813, 0.269], ["V", "2i", 0.4117, 0.3397, 0.4762], ["V", "2i", 0.4553, 0.1803, 0.0753], ["O", "1a", 0, 0, 0], ["O", "1d", 0.5, 0, 0], ["O", "2i", 0.0249, 0.9098, 0.8264], ["O", "2i", 0.0319, 0.8154, 0.4455], ["O", "2i", 0.0639, 0.7698, 0.6242], ["O", "2i", 0.0959, 0.6111, 0.0335], ["O", "2i", 0.1071, 0.5716, 0.8587], ["O", "2i", 0.1423, 0.4236, 0.4667], ["O", "2i", 0.1325, 0.4251, 0.6878], ["O", "2i", 0.1727, 0.3335, 0.2611], ["O", "2i", 0.1913, 0.2344, 0.0492], ["O", "2i", 0.1931, 0.2236, 0.8555], ["O", "2i", 0.303, 0.7777, 0.1427], ["O", "2i", 0.3086, 0.765, 0.9514], ["O", "2i", 0.321, 0.6861, 0.7428], ["O", "2i", 0.3526, 0.5862, 0.523], ["O", "2i", 0.3907, 0.5706, 0.3123], ["O", "2i", 0.3927, 0.4274, 0.1408], ["O", "2i", 0.4026, 0.3872, 0.9652], ["O", "2i", 0.4324, 0.191, 0.5536], ["O", "2i", 0.4489, 0.2289, 0.3752], ["O", "2i", 0.4837, 0.0892, 0.1734]], "relaxed_in": "r²SCAN", "starting_structure": "a calculated one from the Materials Project"}, "ground_state": {"method": "r²SCAN", "program": "our DFT code", "energy_above_hull_meV_per_atom": 9, "magnetic_order": "none"}, "notes_on_the_results": {"notes": ["Aligned by the mean electrostatic potential, HSE06's valence-band top lies 0.59 eV below r²SCAN's, and its conduction-band bottom 0.46 eV above r²SCAN's, whose gap is 1.37 eV with the supercell's settings. Unless it is said below, a deep level stays put while those edges move, so its depth changes by that edge's shift.", "The formation energies and levels are from single points in our DFT code with r²SCAN, at the same k-point, on the structures that VASP relaxed: the perfect cell's and the defect's at a charge of +2. The elements' energies are our DFT code's too, as the chemical potentials are. The structures, the spins, the orbitals that decide which states count and the band masses are VASP's. So are r²SCAN's own gap and band edges above, and the energy by which the perfect crystal traps a carrier, which therefore compares only roughly with the energies here.", "The level (+2/+1) is shallow: no deeper state of its electron was found by a search that began in PBEsol, and a hydrogen-like model with a calculated band mass of 1.5 free-electron masses binds it by roughly 0.19 eV. The level (+1/0) is shallow: no deeper state of its electron was found by a search that began in PBEsol, and a hydrogen-like model with a calculated band mass of 1.5 free-electron masses binds it by roughly 0.046 eV.", "At a charge of +2, it has 9 O at 2.78 to 2.87 Å.", "These energies put the crystal 9 meV per atom above its competing phases of other formulas, which is within the functional's error, so it is taken as level with them, which narrows the chemical potentials' range or fixes them. From its element at 0 K, whatever else that would form, it costs 7.06 eV less.", "No run was made at a negative charge, since the search stops where PBEsol shows no level of the defect's own for more electrons, so such a state isn't ruled out.", "O₂ is taken as no richer than at 1000 K and 1 bar, and all else is at 0 K. With the Fermi level less than 2.20 eV above the valence-band top its energy is below zero, so it would form until it had pushed the Fermi level back.", "By this method, one electron traps itself in the perfect crystal by perhaps 0.18 eV, which is more than a shallow level here binds it. So it may trap itself beside the defect too, and that level be deeper. Only its likeliest places were calculated, so a lower one may have been missed. Only the nearest neighbours are listed, so longer bonds may be left out. In such a compound of V, HSE06's gap may be too wide as well as too narrow, and the levels' depths err with it. The edges' error also passes into the formation energies of charged states, and of those with a shallow or localised carrier."]}, "run_times": {"this_property": ["Our DFT code, r²SCAN single point (60 atoms, 18 k-points): 47 s on 4 vCPUs (Intel Xeon 6975P-C).", "Our DFT code, HSE06 single point (60 atoms, 12 k-points): 5.7 min on 32 vCPUs (Intel Xeon).", "Our DFT code, r²SCAN single point with band energies (60 atoms, 24 k-points, bands at 4 k-points): 18 s on 16 vCPUs (AMD EPYC).", "Our DFT code, r²SCAN DFPT Γ-point phonons, permittivity and Born charges with their ground state (60 atoms, 32 k-points, further k-points of its own for the field's response): 32 min on 16 vCPUs (AMD EPYC).", "pydefect, finite-size charge corrections, 7 runs: 2 to 4 s each on 4 vCPUs, summing to 20 s.", "Our DFT code, r²SCAN single point, 2 runs (1 k-point): 53 s (120 atoms) and 86 s (121 atoms, charged cell) on 4 vCPUs (Intel Xeon).", "Its runs, timed or not, include those on the perfect crystal, and any on an element, but not those behind its hull of competing phases."]}}